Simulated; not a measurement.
{"formula": "AgIn5Sn", "space_group": "C2/c", "property": "plasma frequency and Fermi velocity", "method": {"name": "r²SCAN", "program": "The DFT code and BoltzTraP2 26.3.1", "known_error": "In our tests on 28 metals, its plasma frequencies missed the measured ones by 13% in the median and were mostly too high, most of all in the magnets Fe and FeSn, at 1.7 and 2.6 times the measured."}, "notes": ["BoltzTraP2 interpolated the bands from 9827 irreducible k-points. The sums over the Fermi surface are at 300 K, without spin–orbit coupling. The plasma frequency is Drude's, unscreened. All electrons are taken to have one mean free path λ, which isn't calculated. Correlations that make electrons heavier are left out.", "The remaining notes are on the crystal's structure and ground state.", "r²SCAN puts grey tin, the reference for Sn, about 0.1 eV per atom too far below white tin, the metal (against the real difference in Mehl et al., arXiv:2010.07168). So a metal's formation energy can be about 0.1 eV too high for each Sn atom, as our fit to measured intermetallics also finds, with a wide scatter. That changes its energy above the hull only where elemental Sn is a competing phase."], "values": {"plasma_frequency_eV": 5.99, "rms_fermi_velocity_1e5_m_per_s": 9.01, "resistivity_times_mean_free_path_1e-16_ohm_m2": 13.2, "lowest_plasma_frequency_eV": 5.47, "highest_plasma_frequency_eV": 6.27, "resistivity_times_mean_free_path_along_best_axis_1e-16_ohm_m2": 12.4, "resistivity_times_mean_free_path_along_worst_axis_1e-16_ohm_m2": 15.2}, "structure": {"cell": {"a": 11.327, "b": 10.484, "c": 6.074, "beta": 97.31}, "sites": [["Ag", "4a", 0, 0, 0], ["In", "4e", 0, 0.2378, 0.25], ["In", "8f", 0.1439, 0.2042, 0.836], ["In", "8f", 0.2523, 0.0795, 0.444], ["Sn", "4e", 0, 0.5286, 0.25]], "relaxed_in": "r²SCAN", "starting_structure": "a calculated one from the Alexandria database"}, "ground_state": {"method": "r²SCAN", "program": "dft", "energy_above_hull_meV_per_atom": 84, "magnetic_order": "none"}, "notes_on_the_results": {"notes": ["The plasma frequency is 6.27 eV at 27° from c, 6.20 along b and 5.47 at 5° from [101], with a root mean square of 5.99. On their own k-mesh, these sums have 0.43 states per eV and atom at the Fermi level.", "The resistivity times λ is 15.2 × 10⁻¹⁶ Ω m² at 7° from [101] and 12.4 across that direction, with a harmonic mean of 13.2."]}, "run_times": {"this_property": ["r²SCAN single point with band energies, 19 runs (14 atoms, 147 k-points): from 13 s (bands at 66 k-points) to 2.3 min (bands at 1,152 k-points) on 16 vCPUs (AMD EPYC), summing to 19 min.", "BoltzTraP2, band interpolation and Boltzmann transport, 4 runs (14 atoms): from 5 s (7 bands, 66 irreducible k-points) to 18 s (8 bands, 1,276 irreducible k-points) on 4 vCPUs (Intel Xeon), summing to 43 s.", "BoltzTraP2, band interpolation and Boltzmann transport, 2 runs (14 atoms, 8 bands): 35 s (3,457 irreducible k-points) and 6.1 min (9,827 irreducible k-points) on 32 vCPUs.", "Together these used 8.8 vCPU-hours."]}}